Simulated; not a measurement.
{"defect": "a vacancy of O", "place": "8.0 Å from the electrode's outer plane at interface 2, in the amorphous HfO₂", "stack": "amorphous HfO₂ between W(110) electrodes with 6.2 more O per nm²", "series": ["A vacancy of O, in a stack of amorphous HfO₂ between W(110) electrodes with 6.2 more O per nm², by its depth"], "model": "The clean cell has 250 atoms and an area of 114 Å², with sides of 10.4 and 11.0 Å. It repeats the electrode and the oxide with no vacuum, so it's a shorted capacitor with two interfaces, whose outer planes of metal are 19.9 Å apart. The electrode is 5 atomic planes of bcc W(110). It has r²SCAN's lattice. The oxide has 7 O atoms beyond its formula for each interface. So thin a glass lies partly in layers along the electrodes. The learned potential PET-MAD melted the oxide and cooled it over 19 ps to its bulk's density, with springs that kept the electrode whole and the layers from mixing. r²SCAN took the lowest of 3 such stacks, tried 28 local disturbances on it (none of the last round lowered it by over 0.06 eV), and relaxed its atoms and period. It is one model, and a real interface has many structures. A barrier comes from a straight line through the oxide's inner potentials, extended towards the metal, though in a glass they can bend. ", "method": "Plane-wave PAW DFT, with waves that fade out about a cutoff of 510 eV and end at 561, a shifted 2×2×1 k-mesh and 0.2 eV of Gaussian smearing, extrapolated to none. The meta-GGA r²SCAN and the screened hybrid HSE06 each relaxed all the atoms, and the meta-GGA LAK is a single point on r²SCAN's structures. Each functional's last run had a search for lower electronic states, and a free spin unless a note says otherwise. A hybrid gives the oxide the widest gap of these, and is the least suited to the metal. The learned potential PET-MAD relaxed 9 starts at this site. r²SCAN relaxed 1 of the resulting forms and the unrelaxed site, and then the lowest with its ions moved as for a higher and a lower charge. HSE06 began from r²SCAN's lowest, from any near rival of another charge, from the unrelaxed site, and with those moves if a level lay near the Fermi level. Before r²SCAN's lowest form was chosen, another learned potential relaxed 64 distortions of the best so far, and r²SCAN relaxed 1 of the new forms that it gave. The lattice is the clean stack's. Every formation energy includes r²SCAN's step to a 4×4×1 mesh, which is −0.00 eV. The oxide's band edges are its bulk's in the same functional, lined up by the potential at its inner atoms. A glass's lie in the tails of its bands. The cell is neutral, so any charge on the defect comes from the electrodes, whose Fermi level sets it. Every value is for this cell's 8.8 × 10¹³ defects per cm², with no correction to a lone defect. Inside the oxide that density favours smaller charges, lowers a positive defect's levels and raises a negative one's. No value has vibrations or temperature.", "known_errors": "Against 10 measured barriers for electrons, in stacks with stoichiometric interfaces, HSE06 was 1.34 eV off on average (42% of their size), mostly too low. That failed our check, as it did no better between like cases than predicting no change. Against 8 measured barriers for electrons, in stacks with oxidised interfaces, HSE06 was 0.80 eV off on average (25% of their size), mostly too low. That failed our check, as it did no better between like cases than predicting no change. A defect's shift of the barrier had the measured sign in 9 of 9 cases in HSE06, as a median over sites, though 7 of those medians were under 0.1 eV. No formation energy or size of a shift was checked. Where this model's barriers differ from a real gate's, a defect inside the oxide can take another charge there, and its energy differs by about its charge times that. In r²SCAN, doubling the cell's area (at one k-point) lowered the formation energies of charged defects inside the oxide by 0.07 to 0.21 eV in HfO₂ (four cases, averaging 3.5% of their mean size) and by 0.4 to 0.5 eV in SiO₂ (three, 23%). It moved two in amorphous Al₂O₃ by −0.1 and +0.7 eV, the second of which had rebuilt the small cell's glass, and two at an interface by up to 0.06 eV. A harder search, from other random starts, agreed within 0.02 eV in 22 of 23 sampled cases, and lowered one O vacancy in a glass by 1.4 eV (23%). Both used only PET-MAD. Further starts from another learned potential lowered 5 of 50 cases by over 0.1 eV, by a median of 0.4 eV (19%) and up to 4.8, and the method says whether this case had those. No search annealed, so a lower form can still be missed, above all in a glass.", "conventions": "A formation energy exchanges atoms with O₂ molecules. Edges and peaks count from the Fermi level, and the near atoms' places from the defect, with z rising through the oxide from interface 1 to 2. The barrier runs from the Fermi level to the oxide's conduction edge, and HSE06's is for its own relaxed stack. The bands' shift fades towards a far electrode because the two are shorted. A peak is one in the density of Kohn–Sham states on the oxide's atoms near the defect, between −5 and +2.8 eV, and isn't a charge transition level. An orbital of both spins that lay wholly on those atoms would count as two states. The defect's charge state counts from the clean site, and is inferred from the count of electrons, the spin and the electrode's gain of Bader electrons, where those agree. Other charge states are given if they were found within 0.7 eV in r²SCAN, or 0.35 in HSE06. The electrode's gain is a tenth to four fifths of the charge, since the oxide's polarisation offsets part of it, and its outer layer can take part. The energy of moving this site's O atom elsewhere is the vacancy's formation energy plus that of the O in its new place, in a separate cell with r²SCAN's structure, so the two don't interact. A negative scavenging energy means that the electrode's interior would take it. An O that is added at the interface often takes another's site and pushes that one along it or into the oxide, so its energy depends on this model's structure.", "the_site_in_the_clean_stack_in_r²SCAN": [{"atom": "O81", "bonds_angstrom": ["Hf 2.06", "Hf 2.13", "Hf 2.20"], "bader_charge": -1.37}], "formation_energy_eV": {"HSE06": 6.89, "LAK": 7.08, "r²SCAN": 7.1}, "inferred_charge_state": {"HSE06": "0", "LAK": "0", "r²SCAN": "0"}, "scavenging_energies_eV": {"between the electrode's inner atoms": {"HSE06": 7.47, "LAK": 7.57, "r²SCAN": 7.18}}, "moving_its_O_to_the_nearer_interface_eV": {"HSE06": 2.89, "LAK": 2.81, "r²SCAN": 2.77}, "agreement_of_the_functionals": {"formation_energy": "the same sign in all, with a spread of 0.21 eV, or 3% of its mean size"}, "relaxed_structure": {"HSE06": {"bonds_angstrom": {"Hf174": {"O152": 2.05, "O113": 2.06, "O166": 2.2, "O90": 2.25, "O195": 2.44, "O182": 2.63}, "Hf122": {"O100": 2.05, "O187": 2.11, "O99": 2.13, "O192": 2.19, "O226": 2.37, "O96": 2.6}, "Hf163": {"O149": 2.06, "O89": 2.09, "O226": 2.14, "O236": 2.14, "O129": 2.17, "O113": 2.18}}, "distances_across_the_vacancy_angstrom": {"Hf122–Hf163": {"now": 3.79, "clean": 3.46}, "Hf174–Hf122": {"now": 3.36, "clean": 3.62}, "Hf174–Hf163": {"now": 3.69, "clean": 3.87}}, "new_bonds_between_host_atoms_angstrom": {"O96–Hf122": 2.6, "O100–Hf116": 2.45, "O113–Hf163": 2.18, "Hf118–O158": 2.52}, "broken_bonds_angstrom": {"O113–Hf118": 3.68, "O113–Hf130": 2.84, "Hf122–O142": 3.39}, "largest_move_of_a_host_atom_angstrom": {"within 5 Å": 1.34, "beyond": 0.24}, "near_atoms_angstrom": {"O113": [-1.73, 0.25, 0.17], "Hf174": [-0.64, 1.11, -1.35], "Hf163": [-0.78, -0.39, 2.02], "Hf122": [1.68, -1.24, -0.74], "O226": [0.99, -1.48, 1.51], "O192": [-0.02, -1.62, -2.06], "O90": [-0.92, 2.84, 0.05], "O89": [-1.07, 1.61, 2.53], "O166": [2.51, -1.69], "O96": [3.06, 0.95, -0.46], "O142": [-0.78, -3.29, 0.35], "O152": [-0.26, 0.77, -3.34], "O100": [2.35, -0.5, -2.53], "O182": [-2.54, -0.31, -2.5], "Hf235": [-3.61, -0.14, -0.79], "O149": [-2.81, -0.41, 2.39], "O249": [2.92, 0.38, 2.38], "O129": [-1.35, -2.37, 2.7], "O99": [1.56, -3.33, -1.13], "O187": [3.44, -1.82, 0.28], "O195": [-1.53, 3.18, -2.28], "O236": [-0.62, -0.35, 4.15]}}, "r²SCAN": {"bonds_angstrom": {"Hf174": {"O152": 2.05, "O113": 2.06, "O166": 2.21, "O90": 2.25, "O195": 2.44, "O182": 2.66}, "Hf122": {"O100": 2.06, "O187": 2.11, "O99": 2.15, "O192": 2.19, "O226": 2.33, "O96": 2.51}, "Hf163": {"O149": 2.07, "O89": 2.09, "O226": 2.14, "O236": 2.14, "O113": 2.18, "O129": 2.18}}, "distances_across_the_vacancy_angstrom": {"Hf122–Hf163": {"now": 3.76, "clean": 3.52}, "Hf174–Hf122": {"now": 3.36, "clean": 3.62}, "Hf174–Hf163": {"now": 3.68, "clean": 3.86}}, "new_bonds_between_host_atoms_angstrom": {"O96–Hf122": 2.51, "O100–Hf116": 2.42, "O113–Hf163": 2.18, "Hf118–O158": 2.55}, "broken_bonds_angstrom": {"O113–Hf118": 3.67}, "largest_move_of_a_host_atom_angstrom": {"within 5 Å": 1.3, "beyond": 0.25}}}, "other_minima_without_the_electronic_search": {"HSE06": [{"eV_higher": 0.06}], "r²SCAN": [{"eV_higher": 0.08}]}, "electrons": {"HSE06": {"oxide_edges_nearest_the_defect_in_the_clean_stack_eV": {"valence": -4.18}, "those_edges_as_the_layer_of_defects_shifts_them_eV": {"valence": -4.24, "conduction": 1.32}, "peaks_that_it_adds_in_that_gap": [{"eV": -0.8, "state": "filled", "states_on_the_near_atoms": 1.8, "mostly_on": ["Hf174", "Hf122"]}], "bader_electrons_gained_by_the_electrode": -0.01, "bader_charges": {"Hf174": 2.11, "Hf122": 2.34, "Hf163": 2.71}, "their_changes_from_the_clean_stack": {"Hf174": -0.68, "Hf122": -0.42, "Hf163": -0.05}, "spin_on_the_near_atoms_muB": 0.0, "shift_of_the_oxide's_bands_eV_by_distance_from_that_interface": {"4 Å": -0.03, "7 Å": -0.08, "11 Å": -0.06, "13 Å": -0.03, "16 Å": -0.01}}, "LAK": {"oxide_edges_nearest_the_defect_in_the_clean_stack_eV": {"valence": -3.53}, "those_edges_as_the_layer_of_defects_shifts_them_eV": {"valence": -3.57, "conduction": 1.01}, "peaks_that_it_adds_in_that_gap": [{"eV": -0.62, "state": "filled", "states_on_the_near_atoms": 1.7, "mostly_on": ["Hf174", "Hf122"]}], "bader_electrons_gained_by_the_electrode": -0.03, "bader_charges": {"Hf174": 2.08, "Hf122": 2.35, "Hf163": 2.7}, "their_changes_from_the_clean_stack": {"Hf174": -0.71, "Hf122": -0.41, "Hf163": -0.06}, "spin_on_the_near_atoms_muB": 0.0, "shift_of_the_oxide's_bands_eV_by_distance_from_that_interface": {"4 Å": -0.03, "7 Å": -0.07, "11 Å": -0.02, "13 Å": 0.0, "16 Å": 0.0}}, "r²SCAN": {"oxide_edges_nearest_the_defect_in_the_clean_stack_eV": {"valence": -3.42}, "those_edges_as_the_layer_of_defects_shifts_them_eV": {"valence": -3.46, "conduction": 0.98}, "peaks_that_it_adds_in_that_gap": [{"eV": -0.52, "state": "filled", "states_on_the_near_atoms": 1.7, "mostly_on": ["Hf174", "Hf122"]}, {"eV": 0.94, "state": "empty", "states_on_the_near_atoms": 1.4, "mostly_on": ["Hf174", "Hf163", "Hf122"]}], "bader_electrons_gained_by_the_electrode": -0.03, "bader_charges": {"Hf174": 2.08, "Hf122": 2.31, "Hf163": 2.65}, "their_changes_from_the_clean_stack": {"Hf174": -0.66, "Hf122": -0.4, "Hf163": -0.06}, "spin_on_the_near_atoms_muB": 0.0, "shift_of_the_oxide's_bands_eV_by_distance_from_that_interface": {"4 Å": -0.03, "7 Å": -0.07, "11 Å": -0.03, "13 Å": 0.0, "16 Å": 0.0}}}, "run_times": ["search of the defect's forms with the learned potential PET-MAD, 3 runs (249 to 251 atoms): 262 to 427 s each on 16 vCPUs (AMD EPYC).", "relaxation with r²SCAN, 16 runs (250 to 251 atoms): 175 to 1,447 s each on 16 vCPUs (AMD EPYC, Intel Xeon).", "single point with r²SCAN, 6 runs (250 to 251 atoms): 323 to 1,359 s each on 32 vCPUs (AMD EPYC, Intel Xeon).", "relaxation with r²SCAN, 3 runs (249 atoms): 1,300 to 1,779 s each on 32 vCPUs (AMD EPYC, AMD EPYC 9755, Intel Xeon).", "relaxations with a learned potential, and not DFT, 3 runs (249 to 251 atoms): 10 to 16 s each on one shared H100.", "relaxation with r²SCAN (249 atoms): 37 s on one H100.", "single point with r²SCAN, 2 runs (249 atoms): 20 to 50 s each on one H100.", "single point with HSE06, 3 runs (249 to 250 atoms): 222 to 233 s each on one H100.", "relaxation with HSE06 (250 atoms): 52 s on one H200.", "single point with HSE06, 3 runs (250 to 251 atoms): 219 to 238 s each on one H200.", "relaxation with HSE06, 4 runs (249 atoms): 77 to 164 s each on one H100.", "single point with LAK, 3 runs (250 to 251 atoms): 974 to 1,740 s each on 32 vCPUs (AMD EPYC).", "single point with LAK (249 atoms): 69 s on one H100.", "survey of an interstitial's places with the learned potential PET-MAD, 2 runs (251 atoms): 118 to 124 s each on 16 vCPUs (AMD EPYC).", "single point with PBEsol, 3 runs (250 to 251 atoms): 487 to 795 s each on 32 vCPUs (AMD EPYC)."]}